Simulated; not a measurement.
{"formula": "MgZn4S5", "space_group": "P3m1", "property": "point defect", "of": {"defect": "interstitial H"}, "method": {"name": "r²SCAN supercell at one k-point, searched from several starting structures in PBEsol, corrected for its size, and set against HSE06's band edges", "program": "VASP 6.6.1, with our DFT code for the band edges and the permittivity, and pydefect 0.10.1 for the correction", "known_error": "Hydrogen's levels were 0.07 eV from measured ones on average in eight semiconductors, though in wide gaps it came out deep where a shallow state is also seen; formation energies were 0.5 eV off for Schottky and Frenkel pairs, nearly all in halides, and a like calculation of neutral oxygen vacancies was 0.8 eV off."}, "notes": ["Charges from +1 to −1 were calculated, in a supercell of 180 atoms whose images lie 11.5 Å apart. There, at one mean-value k-point, away from Γ, VASP relaxed eleven defect structures with PBEsol, and then, with r²SCAN, the best at each charge that the defect held. A relaxation stops, often at its first step in the second functional, once it is predicted to gain under 4 meV more in the first or 8 meV in the second, and that gain is counted. One that runs out of steps may have up to 50 meV left. The size correction (after Kumagai and Oba) uses a static permittivity of 8.0 to 8.2 by axis.", "H₂ is taken as no richer than at 1000 K and 1 bar, and all else is at 0 K. Steam and hydrogen's other gaseous compounds are counted only as solids at 0 K, so in a crystal that hydrogen reduces easily the true formation energy is higher.", "Only its likeliest places were calculated, so a lower one may have been missed. Only the nearest neighbours are listed, so longer bonds may be left out. HSE06 often makes so wide a gap too narrow, by a few tenths of an eV or, in the widest, by over 2 eV, so levels may lie further from one edge or both than is given, and one just inside the true gap may be missed. The edges' error also passes into the formation energies of charged states, and of those with a shallow or localised carrier.", "The remaining notes are on the crystal's structure and ground state.", "The gap in r²SCAN is typically 20 to 30% too narrow, by our tests."], "values": {"host_band_gap_eV": 3.45, "stable_charges": [1, -1], "transition_levels": [{"charges": "+1/-1", "above_valence_band_eV": 1.8, "below_conduction_band_eV": 1.65}], "formation_energy_with_fermi_level_at_valence_band_top_eV": {"+1": 0.33, "0": 2.82, "-1": 3.94}, "formation_energy_with_fermi_level_in_mid_gap_eV": 2.06, "growth_for_these_energies": {"favours_the_defect": "most", "chemical_potentials_from_elements_at_0_K_eV": {"H": -0.71}, "in_equilibrium_with": ["H₂ gas at 1000 K and 1 bar"]}}, "structure": {"cell": {"a": 3.844, "c": 31.549}, "sites": [["Mg", "1a", 0, 0, 0], ["Mg", "1a", 0, 0, 0.2048], ["Zn", "1a", 0, 0, 0.4055], ["Zn", "1a", 0, 0, 0.6023], ["Zn", "1a", 0, 0, 0.7991], ["Zn", "1b", "1/3", "2/3", 0.1022], ["Zn", "1b", "1/3", "2/3", 0.3071], ["Zn", "1b", "1/3", "2/3", 0.5039], ["Zn", "1b", "1/3", "2/3", 0.7007], ["Zn", "1b", "1/3", "2/3", 0.8974], ["S", "1a", 0, 0, 0.1269], ["S", "1a", 0, 0, 0.3313], ["S", "1a", 0, 0, 0.5281], ["S", "1a", 0, 0, 0.725], ["S", "1a", 0, 0, 0.9221], ["S", "1b", "1/3", "2/3", 0.0283], ["S", "1b", "1/3", "2/3", 0.2331], ["S", "1b", "1/3", "2/3", 0.4297], ["S", "1b", "1/3", "2/3", 0.6266], ["S", "1b", "1/3", "2/3", 0.8233]], "relaxed_in": "r²SCAN", "starting_structure": "a calculated one from the Alexandria database"}, "ground_state": {"method": "r²SCAN", "program": "our DFT code", "energy_above_hull_meV_per_atom": 18, "magnetic_order": "none"}, "notes_on_the_results": {"notes": ["Aligned by the mean electrostatic potential, HSE06's valence-band top lies 0.46 eV below r²SCAN's, and its conduction-band bottom 0.18 eV above r²SCAN's, whose gap is 2.81 eV with the supercell's settings. Unless it is said below, a deep level stays put while those edges move, so its depth changes by that edge's shift.", "The level (+1/−1) takes more than one electron at once (negative U), and there the charge 0 lies 0.69 eV higher.", "At a charge of +1, it has 1 S at 1.36 Å, and one Zn atom has moved 0.8 Å away from it. At a charge of −1, it has 3 Mg at 1.96 Å."]}, "run_times": {"this_property": ["Our DFT code, r²SCAN single point (20 atoms, 36 k-points): 17 s on 4 vCPUs (AMD EPYC).", "Our DFT code, HSE06 single point (20 atoms, 36 k-points): 94 s on 16 vCPUs (AMD EPYC).", "Our DFT code, r²SCAN single point with band energies (20 atoms, 64 k-points, bands at 4 k-points): 37 s on 4 vCPUs (AMD EPYC).", "Our DFT code, r²SCAN DFPT Γ-point phonons, permittivity and Born charges with their ground state (20 atoms, 49 k-points, further k-points of its own for the field's response): 2.1 min on 16 vCPUs (AMD EPYC).", "pydefect, finite-size charge corrections, 11 runs: 3 to 5 s each on 4 vCPUs (AMD EPYC), summing to 45 s.", "Its runs, timed or not, include those on the perfect crystal, and any on an element, but not those behind its hull of competing phases."]}}